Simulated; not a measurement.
{"formula": "CoNi", "space_group": "Pmma", "property": "optical response and colour of a metal", "method": {"name": "r²SCAN", "program": "dft", "known_error": "In our tests on 21 metals, its reflectance near 633 nm missed the measured one by 4 percentage points in the median, but by 19 to 28 in copper, TiN and AuAl₂, and in an earlier test by 38 in VN."}, "notes": ["The spectrum is that of independent particles, without local fields or spin–orbit coupling. The free electrons' damping isn't calculated, but taken as 0.1 eV. The transitions between bands are smeared by 0.1 eV, and their lifetimes, which would smooth peaks and dips, are left out.", "A reflectance is a flat surface's at normal incidence, and the colour is that of its mirror reflection in daylight. They and ε are means over polarisations. The film is free-standing and has that mean ε, and the sunlight is AM1.5G. The sphere is far smaller than the wavelength, and a value for a range is a mean over photon energy.", "These are the figures of the magnetic order that is given, and can change much with that order. The plasma energy and colour can be far off if the moments are false.", "The lowest plasmon is taken as the first energy at which ε₁ rises through zero with an ε₂ under 2, or under 5 if that zero is sharp.", "The remaining notes are on the crystal's structure and ground state.", "r²SCAN can give a metal moments that are too large, or that the real one lacks, and can choose the wrong order."], "structure": {"cell": {"a": 4.007, "b": 2.437, "c": 4.353}, "sites": [["Co", "2e", 0.25, 0, 0.1585], ["Ni", "2f", 0.25, 0.5, 0.6584]], "relaxed_in": "r²SCAN", "starting_structure": "a calculated one from the Alexandria database"}, "values": {"unscreened_plasma_energy_of_free_electrons_eV": 6.94, "least_unscreened_plasma_energy_over_polarisations_eV": 6.6, "polarisation_of_plasmon_and_onset": "none, as they are those of the mean ε", "lowest_plasmon_eV": null, "interband_onset_eV": null, "reflectance_percent": {"450 nm": 67, "550 nm": 70, "633 nm": 71, "650 nm": 71}, "permittivity_at_633_nm": {"ε1": -17, "ε2": 32}, "interband_ε2": {"0.5 eV": 25, "0.75 eV": 29, "1 eV": 35, "1.25 eV": 41, "1.5 eV": 43, "2 eV": 29, "3 eV": 13, "5 eV": 3.9}, "plasmonic_quality_−ε1/ε2_at_633_nm": 0.55, "colour_CIELAB": {"L*": 87, "a*": -1, "b*": 2, "C*": 2}, "sunlight_absorbed_by_an_opaque_piece_percent": 29, "daylight_through_a_10_nm_film_percent": 15, "width_of_hyperbolic_range_eV": 0.0, "absorption_of_a_small_sphere_in_water_um2_per_um3": {"400 to 700 nm": 11, "700 to 1350 nm": 3.3}, "mean_interband_ε2_from_800_to_2500_nm": 35}, "ground_state": {"method": "r²SCAN", "program": "dft", "energy_above_hull_meV_per_atom": 0, "magnetic_order": "ferromagnetic"}, "notes_on_the_results": {"notes": ["The free electrons' plasma energy is 6.94 eV (6.9 along a, 7.3 along b and 6.6 along c). The mean ε₁ first rises through zero at 6.13 eV, but with an ε₂ of 3.8 that is too damped to count as a plasmon. With such a loss a zero counts only if its width is under a fifth of its energy, and this one's width is 1.56 eV. The mean ε has no plasmon up to 24 eV.", "Up to 8 eV, the mean ε₂ of the transitions between bands has local peaks of 43 at 1.4 eV and 7.0 at 6.6 eV. It is already over 1 at 0.3 eV, the lowest energy that is looked at, so no onset is given.", "At 633 nm, depending on the polarisation, it reflects 69% along a, 69% along b and 76% along c, a contrast of 7 points.", "The absorption of a small sphere of it in water has no strong, clear peak between 0.5 and 5 eV, but rises to 137 μm² per μm³ by 5 eV. The sphere's plasmon needs ε₁ near −3.5 and a small ε₂.", "From 1.33 eV to 1.49 eV, ε₁ is negative for one polarisation and positive for another, and that is the widest of several such stretches. But to count as hyperbolic it has to be larger in size than ε₂ in both, and no such range is 0.05 eV wide. Within that stretch it comes nearest at 1.40 eV, where ε is −11 + 46i along a, −10 + 43i along b and 2.3 + 46i along c."]}, "run_times": {"this_property": ["r²SCAN single point with independent-particle optics (4 atoms, 4,752 k-points, 35 empty bands, spin-polarised): 18 min on 16 vCPUs (AMD EPYC)."]}}